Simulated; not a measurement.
{"formula": "BaZrGe2O7", "space_group": "C2", "property": "Seebeck coefficient against doping and temperature", "of": {"carriers": "holes"}, "method": {"name": "Boltzmann equation at a constant relaxation time, on r²SCAN's bands with spin–orbit coupling", "program": "The DFT code and BoltzTraP2 26.3.1", "known_error": "In our only tests with gaps over 1 eV in r²SCAN, on three oxides and TiCoSb, whose gaps reach 2.2 eV, it fell short of all 14 measured coefficients, typically by a third."}, "notes": ["BoltzTraP2 interpolated the bands from 242 k-points that symmetry leaves distinct, and misses further points near the edges by about 1 meV.", "Each mass is that of one parabolic band with as many holes and the same conductivity or Seebeck coefficient.", "The values without an axis are for grains of all orientations side by side. In so low a symmetry the axes are the conductivity's principal ones, which are found anew at each doping and temperature.", "While one sign of carrier conducts, the coefficient depends on how the relaxation time changes with energy, and not on its length. The second set of values has scattering in proportion to the density of states, which in doped crystals missed measurements by more, nearly always falling short, and sometimes had the wrong sign.", "Doping only moves the Fermi level in the static crystal's bands, which is crude at 10²¹ per cm³. Phonon drag and polarons are left out, and whether the crystal can be so doped or so heated isn't calculated.", "The remaining notes are on the crystal's structure and ground state.", "The gap in r²SCAN is typically 20 to 30% too narrow, by our tests."], "caution": "Some of these results are doubtful; see the notes after them.", "values": {"net_doping_per_cm3": [1e+18, 1e+19, 1e+20, 1e+21], "seebeck_coefficient_microvolt_per_K": {"300 K": [688, 490, 297, 132], "600 K": [785, 587, 389, 198], "900 K": [826, 628, 429, 233]}, "seebeck_coefficient_with_scattering_by_density_of_states_microvolt_per_K": {"300 K": [597, 399, 208, 55], "600 K": [709, 510, 314, 130], "900 K": [768, 570, 372, 179]}, "seebeck_coefficient_by_axis_microvolt_per_K": {"best conducting": {"300 K": [689, 491, 298, 135], "600 K": [785, 587, 389, 197], "900 K": [823, 625, 426, 229]}, "second": {"300 K": [669, 471, 278, 115], "600 K": [766, 567, 370, 180], "900 K": [812, 613, 415, 219]}, "third": {"300 K": [755, 557, 359, 161], "600 K": [828, 630, 431, 235], "900 K": [862, 663, 465, 267]}}, "conductivity_over_relaxation_time_1e18_per_ohm_m_s": {"300 K": [0.011, 0.11, 1.0, 8.5], "600 K": [0.0067, 0.067, 0.66, 5.9], "900 K": [0.0047, 0.047, 0.46, 4.3]}, "conductivity_over_relaxation_time_by_axis_1e18_per_ohm_m_s": {"best conducting": {"300 K": [0.019, 0.19, 1.8, 15], "600 K": [0.012, 0.12, 1.2, 11], "900 K": [0.0083, 0.083, 0.82, 7.6]}, "second": {"300 K": [0.011, 0.11, 1.0, 7.4], "600 K": [0.0057, 0.057, 0.56, 4.7], "900 K": [0.0037, 0.037, 0.36, 3.3]}, "third": {"300 K": [0.0026, 0.026, 0.27, 3.1], "600 K": [0.0025, 0.025, 0.25, 2.5], "900 K": [0.0021, 0.021, 0.21, 2.1]}}, "fermi_level_below_the_valence_band_top_eV": {"300 K": [-0.14, -0.08, -0.02, 0.06], "600 K": [-0.35, -0.24, -0.12, 0.01], "900 K": [-0.59, -0.42, -0.24, -0.05]}, "conductivity_mass_in_electron_masses": {"300 K": [2.6, 2.7, 2.7, 3.3], "600 K": [4.2, 4.2, 4.2, 4.8], "900 K": [6.0, 6.0, 6.1, 6.6]}, "seebeck_mass_in_electron_masses": {"300 K": [4.5, 4.5, 4.6, 5.1], "600 K": [4.8, 4.8, 4.8, 4.7], "900 K": [4.4, 4.4, 4.4, 4.2]}, "highest_power_factor_over_relaxation_time_1e10_W_per_m_K2_s": {"300 K": 15, "600 K": 23, "900 K": 23}, "doping_at_that_power_factor_per_cm3": {"300 K": 8e+20, "600 K": 1e+21, "900 K": 1e+21}, "seebeck_coefficient_at_that_power_factor_microvolt_per_K": {"300 K": 149, "600 K": 198, "900 K": 233}, "gap_of_these_bands_eV": 4.5}, "structure": {"cell": {"a": 7.39, "b": 8.972, "c": 4.878, "beta": 98.95}, "sites": [["Ba", "2a", 0, 0, 0], ["Zr", "2a", 0, 0.587, 0], ["Ge", "4c", 0.2139, 0.2656, 0.433], ["O", "2b", 0, 0.1872, 0.5], ["O", "4c", 0.1349, 0.7664, 0.2594], ["O", "4c", 0.1669, 0.4296, 0.2391], ["O", "4c", 0.2057, 0.628, 0.7733]], "relaxed_in": "r²SCAN", "starting_structure": "a calculated one from the Alexandria database"}, "ground_state": {"method": "r²SCAN", "program": "dft", "energy_above_hull_meV_per_atom": 49, "magnetic_order": "none"}, "notes_on_the_results": {"notes": ["The bands have a gap of 4.50 eV, against a gap of 4.50 eV without spin–orbit coupling.", "Within 0.3 eV of their top, the valence bands have maxima at the zone-boundary point k = (0, 1, 0.5) (one valley), at Γ (one valley, 0.05 eV lower) and at Γ (one valley, 0.15 eV lower). Here k is in the reciprocal axes of the conventional cell. Valleys with a barrier of under 15 meV between them count as one.", "The highest power factor is sought among the dopings of 10¹⁷ to 10²¹ per cm³ that give the coefficient the carriers' own sign, and leave the Fermi level within 0.5 eV of the gap. At 600 and 900 K it is still rising at one of those limits."]}, "run_times": {"this_property": ["r²SCAN+SOC single point with band energies, 3 runs (11 atoms, 64 k-points): from 26 s (bands at 36 k-points) to 63 s (bands at 164 k-points) on 16 vCPUs (Intel Xeon), summing to 2.0 min.", "BoltzTraP2, band interpolation and Boltzmann transport (11 atoms, 22 bands, 242 irreducible k-points): 12 s on 4 vCPUs (AMD EPYC).", "BoltzTraP2, band interpolation and search for valleys (11 atoms, 22 bands, 242 irreducible k-points): 4 s on 4 vCPUs (AMD EPYC).", "Together these used 33 vCPU-minutes."]}}